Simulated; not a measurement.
{"formula": "YNi3ZnAl", "space_group": "P2/m", "property": "plasma frequency and Fermi velocity", "method": {"name": "r²SCAN", "program": "The DFT code and BoltzTraP2 26.3.1", "known_error": "In our tests on 28 metals, its plasma frequencies missed the measured ones by 13% in the median and were mostly too high, most of all in the magnets Fe and FeSn, at 1.7 and 2.6 times the measured."}, "notes": ["BoltzTraP2 interpolated the bands from 1768 irreducible k-points. The sums over the Fermi surface are at 300 K, without spin–orbit coupling. The plasma frequency is Drude's, unscreened. All electrons are taken to have one mean free path λ, which isn't calculated. Correlations that make electrons heavier are left out."], "structure": {"cell": {"a": 4.917, "b": 4.013, "c": 5.029, "beta": 118.62}, "sites": [["Y", "1a", 0, 0, 0], ["Ni", "1h", 0.5, 0.5, 0.5], ["Ni", "2m", 0.3265, 0, 0.6571], ["Zn", "1e", 0.5, 0.5, 0], ["Al", "1f", 0, 0.5, 0.5]], "relaxed_in": "r²SCAN", "starting_structure": "a calculated one, made by putting other elements into a structure from the Materials Project or the Crystallography Open Database and relaxing it with the learned potential PET-OMat"}, "values": {"plasma_frequency_eV": 4.77, "rms_fermi_velocity_1e5_m_per_s": 4.76, "resistivity_times_mean_free_path_1e-16_ohm_m2": 11.2, "lowest_plasma_frequency_eV": 4.32, "highest_plasma_frequency_eV": 5.33, "resistivity_times_mean_free_path_along_best_axis_1e-16_ohm_m2": 8.57, "resistivity_times_mean_free_path_along_worst_axis_1e-16_ohm_m2": 14.2}, "ground_state": {"method": "r²SCAN", "program": "dft", "energy_above_hull_meV_per_atom": 17, "magnetic_order": "none"}, "notes_on_the_results": {"notes": ["The plasma frequency is 5.33 eV along b, 4.61 at 5° from [10−1] and 4.32 at 4° from [101], with a root mean square of 4.77. On their own k-mesh, these sums have 0.56 states per eV and atom at the Fermi level.", "The resistivity times λ is 8.57 × 10⁻¹⁶ Ω m² along b, 12.6 at 7° from [10−1] and 14.2 at 8° from [101], with a harmonic mean of 11.2."]}, "run_times": {"this_property": ["r²SCAN single point with band energies (6 atoms, 504 k-points, bands at 253 k-points): 15 s on 4 vCPUs (AMD EPYC).", "r²SCAN single point with band energies, 4 runs (6 atoms, 504 k-points): from 8 s (bands at 320 k-points) to 20 s (bands at 1,768 k-points) on 16 vCPUs (AMD EPYC), summing to 52 s.", "BoltzTraP2, band interpolation and Boltzmann transport, 3 runs (6 atoms, 6 bands): from 7 s (253 irreducible k-points) to 18 s (1,768 irreducible k-points) on 4 vCPUs (AMD EPYC), summing to 33 s.", "Together these used 17 vCPU-minutes."]}}